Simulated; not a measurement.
{"formula": "ScNi6Ge6", "space_group": "Immm", "property": "plasma frequency and Fermi velocity", "method": {"name": "r²SCAN", "program": "The DFT code and BoltzTraP2 26.3.1", "known_error": "In our tests on 28 metals, its plasma frequencies missed the measured ones by 13% in the median and were mostly too high, most of all in the magnets Fe and FeSn, at 1.7 and 2.6 times the measured."}, "notes": ["BoltzTraP2 interpolated the bands from 1408 irreducible k-points. The sums over the Fermi surface are at 300 K, without spin–orbit coupling. The plasma frequency is Drude's, unscreened. All electrons are taken to have one mean free path λ, which isn't calculated. Correlations that make electrons heavier are left out."], "structure": {"cell": {"a": 5.083, "b": 7.737, "c": 8.745}, "sites": [["Sc", "2a", 0, 0, 0], ["Ni", "4h", 0, 0.2432, 0.5], ["Ni", "8k", 0.25, 0.25, 0.25], ["Ge", "4g", 0, 0.3415, 0], ["Ge", "4i", 0, 0, 0.331], ["Ge", "4j", 0.5, 0, 0.1628]], "relaxed_in": "r²SCAN", "starting_structure": "a calculated one from the Alexandria database"}, "values": {"plasma_frequency_eV": 3.22, "rms_fermi_velocity_1e5_m_per_s": 4.25, "resistivity_times_mean_free_path_1e-16_ohm_m2": 21.9, "lowest_plasma_frequency_eV": 2.44, "highest_plasma_frequency_eV": 4.18, "resistivity_times_mean_free_path_along_best_axis_1e-16_ohm_m2": 14.5, "resistivity_times_mean_free_path_along_worst_axis_1e-16_ohm_m2": 33.5}, "ground_state": {"method": "r²SCAN", "program": "dft", "energy_above_hull_meV_per_atom": 39, "magnetic_order": "none"}, "notes_on_the_results": {"notes": ["The plasma frequency is 4.18 eV along b, 2.76 along a and 2.44 along c, with a root mean square of 3.22. On their own k-mesh, these sums have 0.29 states per eV and atom at the Fermi level.", "The resistivity times λ is 14.5 × 10⁻¹⁶ Ω m² along b, 26.1 along a and 33.5 along c, with a harmonic mean of 21.9."]}, "run_times": {"this_property": ["r²SCAN single point with band energies, 8 runs (13 atoms, 288 k-points): from 10 s (bands at 89 k-points) to 49 s (bands at 704 k-points) on 16 vCPUs, summing to 3.8 min.", "BoltzTraP2, band interpolation and Boltzmann transport, 4 runs (13 atoms, 6 bands): from 6 s (89 irreducible k-points) to 16 s (1,408 irreducible k-points) on 4 vCPUs (Intel Xeon), summing to 35 s.", "Together these used 63 vCPU-minutes."]}}